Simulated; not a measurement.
{"formula": "MnCrO4", "space_group": "Cmcm", "property": "surface energy and band edges", "of": {"face": "(1 1 2)", "termination": "O, with O at 0.16 Å, O at 0.32 Å and CrO at 0.52 Å beneath it as cut"}, "method": {"name": "r²SCAN+U (U = 1.7 eV on Mn and 1 eV on Cr) on a slab, with HSE06 for the band edges that are marked so", "program": "dft", "known_error": "Magnets with a gap are untested, and on ten faces of other crystals ionisation energies were on average 0.8 eV too low in r²SCAN and 0.4 eV off in HSE06, and up to 1.7 and 1.1 too low. No slab in those tests had a U."}, "notes": ["The slab was started in the crystal's magnetic order, and no other was tried at the face.", "The moments are sizes, for each element's outermost atoms, however deep those lie. Each is within a sphere whose radius is about 0.4 of its atom's shortest bond, so a change in that bond at the face changes the value by that alone.", "The cut breaks 7.0 Mn–O (2.16 Å) and 3.5 Cr–O (1.62 Å) bonds per nm², for the two new faces together.", "With a U, the d or f electrons at a face may have several states, and no other was sought.", "The slab is bare and stoichiometric. A learned potential (PET-OMat) chose its cut and starting positions, from which r²SCAN+U relaxed it, with its middle held. A reconstruction may have been missed.", "The remaining notes are on the crystal's structure and ground state.", "A real form can lie above another if it is made at high pressure or temperature. DFT can also misrank two forms, as r²SCAN puts rutile above anatase, and hcp Co above bcc.", "In our tests on oxides, the gap in r²SCAN with a U missed measured ones by 0.5 eV on average, and was about as often too wide as too narrow.", "r²SCAN+U can choose the wrong magnetic order, or give one to a crystal that really has none."], "caution": "Some of these results are doubtful; see the notes after them.", "values": {"surface_energy_J_per_m2": 0.53, "ionisation_energy_eV": 6.45, "electron_affinity_eV": 5.8, "ionisation_energy_hse06_eV": 6.96, "electron_affinity_hse06_eV": 5.55, "gap_at_face_eV": 0.65, "tensile_surface_stress_averaged_over_directions_N_per_m": 0.8, "outer_atoms_move_out_from_slab_middle_A": {"O": 0.27}, "moment_within_spheres_of_topmost_atoms_μB": {"Cr": 0.2, "Mn": 4.0}, "their_moment_within_spheres_in_the_crystal_μB": {"Cr": 0.32, "Mn": 4.06}}, "structure": {"cell": {"a": 5.571, "b": 8.365, "c": 6.519}, "sites": [["Mn", "4a", 0, 0, 0], ["Cr", "4c", 0, 0.3584, 0.25], ["O", "8f", 0, 0.2456, 0.0475], ["O", "8g", 0.2502, 0.4713, 0.25]], "relaxed_in": "r²SCAN+U (U = 1.7 eV on Mn and 1 eV on Cr)", "starting_structure": "a measured one from the Crystallography Open Database", "slab": {"atoms": 72, "thickness_A": 16.0, "surface_cell": {"a": 5.03, "b": 11.39, "gamma": 95.8}}}, "ground_state": {"method": "r²SCAN+U", "program": "dft", "energy_above_hull_meV_per_atom": 68, "magnetic_order": "ferromagnetic"}, "notes_on_the_results": {"notes": ["Relaxing forms new Cr–O bonds of 1.67 Å in place of severed ones.", "It moves O atoms by up to 1.9 Å, so the values are of a face that has rearranged, and may no longer end as it was cut.", "Another cut of this face gives 0.52 J/m².", "The remaining notes are on the crystal's structure and ground state.", "Another structure of this formula, one built by analogy with a form of MnMoO₄, in space group P2/c, lies 22 meV per atom below the crystal.", "The gap depends on the magnetic order: on the k-points of the final runs in r²SCAN+U, an order with opposed spins at +1.7 meV per Mn has a gap about 0.9 eV wider than the given order's."]}, "run_times": {"this_property": ["The learned potential PET-OMat, first guess at the structure, which DFT may not use (12 atoms): 13 s on 4 vCPUs (Intel Xeon).", "The learned potential PET-OMat, screening and relaxations of candidate slabs, 3 runs (at most 96 atoms): from 93 s (1 face) to 6.5 min (13 faces) on 16 vCPUs, summing to 9.9 min.", "r²SCAN+U relaxation in a fixed cell, 8 runs (spin-polarised, cell with vacuum): from 70 s (48 atoms, 12 k-points, 5 steps) to 3.6 min (72 atoms, 12 k-points, 5 steps) on 16 vCPUs (Intel Xeon), summing to 17 min.", "r²SCAN+U single point, 12 runs (spin-polarised, cell with vacuum): from 26 s (36 atoms, 12 k-points) to 2.1 min (48 atoms, 18 k-points) on 16 vCPUs (Intel Xeon), summing to 16 min.", "r²SCAN+U single point, 3 runs (12 atoms, spin-polarised): from 59 s (240 k-points) to 79 s (252 k-points) on 4 vCPUs (Intel Xeon), summing to 3.6 min.", "r²SCAN+U single point with band energies, 4 runs (spin-polarised, cell with vacuum): from 2.6 min (60 atoms, 30 k-points, bands at 22 k-points) to 4.5 min (72 atoms, 18 k-points, bands at 22 k-points) on 16 vCPUs (Intel Xeon), summing to 15 min.", "r²SCAN+U single point with band energies, 2 runs (12 atoms, bands at 1 k-point, spin-polarised): 23 s (48 k-points) and 39 s (180 k-points) on 4 vCPUs (Intel Xeon).", "HSE06 single point, 5 runs (spin-polarised): from 36 s (12 atoms, 48 k-points) to 8.1 min (48 atoms, 8 k-points, cell with vacuum) on 16 vCPUs (Intel Xeon), summing to 26 min.", "Together these used 23 vCPU-hours.", "These runs were for 4 cuts of its faces together."]}}